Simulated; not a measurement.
{"material": "amorphous SiO₂/largely crystalline HfO₂ with an oxide layer of 50% In and 50% Mo", "family": "dipole layers between amorphous silica and largely crystalline hafnia", "design": {"dopant": "Mo", "codopant": "In", "share": 50}, "added_cations_1e14_per_cm2": {"In": 3.63, "Mo": 3.63}, "method": "Learned potentials made this structure. NEP89 quenched the two films, and PET-MAD relaxed them, and then, with every mass set to 25 u, melted the middle of the stack at 5000 K, held it at 3200 K for 4.5 ps, cooled it to 1400 K in 9 ps and then to 100 K, and relaxed it. r²SCAN at 500 eV (PAW, Γ point, dipole correction) then relaxed it for up to 12 steps, towards 0.12 eV/Å. Atoms tagged 0 stayed where the potentials put them, and those tagged 2 moved as one body. The undoped stacks' and crystalline oxides' values were calculated beforehand in the DFT code, with the same PAW files. A threshold shift is the vacuum step of a blank, which is the same stack with a layer of HfO₂, less this stack's.", "check_against_measurements": "This method missed its check: for six elements, differences between mean shifts were 0.32 V off, where 0.25 was allowed and predicting no change gives 0.44. That supports a large change's direction, and not its size. The other quantities are unchecked. No measured shift was compared for In. No measured shift was compared for Mo.", "limits": "There is no silicon channel, gate metal or fixed charge, and the layer was put at the interface by hand. The potentials have no explicit long-range electrostatics. PET-MAD's energies favour large dipoles more than r²SCAN's do, so it probably exaggerates differences between layers. The slab's free faces can set its gap. The melt's height is fixed by an assumed volume for each oxide, which the added thickness mostly repeats.", "note": "This is one small glass. Its step scatters from glass to glass by 0.6 to 1.2 V, depending on the layer, so only the mean of many is a prediction. A state's shares are as the DFT code divides it among the atoms, and another division would give other shares.", "zero_of_the_shifts": "The blank only adds HfO₂ to HfO₂, which should shift nothing, yet its vacuum step lies 0.26 ± 0.05 V from that of the stack with no layer, for an unknown cause. So the zero of these shifts is unsure by about that much, and those from the blank were mostly more negative than the measured ones. This layer's mean shift is negative from the blank and positive from the stack with no layer, so the calculation doesn't show which way it moves a threshold.", "threshold_shift_of_all_cells_V": {"mean": -0.236, "standard_error": 0.079, "cells": 126, "mean_from_the_stack_with_no_layer": 0.022}, "r2SCAN": {"vacuum_step_hafnia_less_silica_eV": -1.054, "slab_gap_eV": 2.285, "highest_filled_state_shares": {"O": 0.95, "Si": 0.0, "Hf": 0.05, "In": 0.0, "Mo": 0.0}, "lowest_empty_state_shares": {"O": 0.38, "Si": 0.01, "Hf": 0.02, "In": 0.03, "Mo": 0.55}, "threshold_shift_V": -0.842, "largest_force_left_eV_per_angstrom": 0.111, "dopants": {"In": {"effective_coordination_number": 4.54, "oxygen_bond_angstrom": 2.104, "share_of_its_oxygens_on_Si": 0.33, "share_of_its_oxygens_on_Hf": 0.39}, "Mo": {"effective_coordination_number": 3.72, "oxygen_bond_angstrom": 1.767, "share_of_its_oxygens_on_Si": 0.13, "share_of_its_oxygens_on_Hf": 0.33}}, "Si_O_Si_bridges": 44, "oxygens_on_one_Si": 8, "O_O_bonds": 0}, "structure_from_the_learned_potentials": {"cell_angstrom": [10.5, 10.5, 30.0], "elements": "O O O O Si Si O Si Si Si Si O O Si O O O O Si O O O Si O O O Si Si O Si Si Si Si O O O O Si O O O Si O Si O O O O Si O O O O O O Si Si O Si O O O O O Si O O O O Si O O Hf O O O O O O O O O O O O O O Hf O Hf O Hf O O Hf O O O O O Hf Hf O Hf O O O O O Hf O Hf Hf Hf O Hf O Hf O Hf O O O O O O Hf Hf Hf O Hf O O O Hf Hf Hf O O O O Hf Hf O In In O O O O O O O O Mo O O In O O O In O O O Mo Mo O O Mo", "tags": "11100110101111110100100100100100010101110111101110000011010011101010010111211112112221122211221212112121222222211222121212121112221211212112111211111111111111111111111111", "positions_angstrom": [[1.829, 3.738, 10.79], [9.098, 8.065, 14.337], [3.013, 5.487, 12.84], [1.158, 9.436, 7.343], [10.282, 9.322, 8.149], [7.292, 5.81, 12.2], [2.234, 3.509, 14.863], [3.871, 9.848, 6.657], [1.398, 2.218, 10.932], [7.702, 5.45, 6.609], [3.456, 0.399, 9.513], [4.229, 6.626, 10.796], [1.506, 6.321, 10.844], [8.6, 7.587, 12.92], [5.058, 9.416, 13.298], [10.289, 2.257, 11.049], [6.388, 6.367, 6.41], [0.288, 10.339, 12.249], [8.786, 3.986, 9.002], [4.925, 8.612, 6.487], [10.198, 4.683, 9.459], [4.45, 1.598, 8.979], [5.206, 7.167, 7.17], [8.563, 0.477, 10.803], [5.641, 7.363, 8.735], [8.546, 9.056, 5.569], [3.668, 9.485, 12.439], [4.771, 2.083, 7.466], [7.656, 3.997, 5.874], [1.213, 4.984, 9.97], [1.164, 9.407, 5.731], [3.706, 4.853, 8.066], [9.131, 0.048, 5.972], [4.939, 4.827, 9.12], [3.899, 6.18, 7.13], [8.064, 3.248, 10.256], [9.299, 10.493, 7.602], [8.683, 2.053, 11.173], [7.61, 9.756, 17.156], [6.958, 7.26, 12.895], [9.624, 7.906, 7.689], [9.705, 9.852, 11.121], [2.874, 8.103, 12.254], [6.866, 3.009, 13.539], [3.861, 10.202, 10.957], [0.422, 7.996, 5.323], [2.018, 1.18, 9.828], [6.754, 5.814, 10.688], [5.435, 6.188, 9.849], [3.931, 3.467, 7.234], [6.352, 2.299, 7.333], [4.395, 0.877, 6.422], [0.125, 0.099, 5.266], [2.744, 9.601, 5.473], [7.502, 2.906, 15.033], [1.372, 0.586, 13.181], [9.46, 7.758, 6.053], [8.971, 8.573, 11.712], [7.792, 2.586, 6.68], [8.871, 6.288, 5.833], [4.762, 5.864, 17.782], [7.935, 2.23, 12.592], [8.916, 6.023, 12.374], [8.246, 1.367, 5.69], [5.746, 9.601, 14.749], [8.867, 2.793, 7.891], [1.983, 1.866, 12.396], [2.251, 5.004, 8.764], [7.91, 5.144, 8.214], [2.89, 6.591, 11.706], [3.472, 9.816, 8.245], [10.464, 9.451, 9.745], [1.778, 2.394, 19.402], [5.584, 6.0, 20.751], [1.338, 9.435, 24.731], [8.462, 7.695, 19.093], [0.293, 9.402, 20.915], [9.342, 1.137, 16.209], [7.234, 6.047, 16.857], [6.58, 5.936, 24.734], [3.028, 9.492, 21.1], [4.848, 5.318, 15.111], [1.652, 7.684, 22.915], [9.396, 9.44, 24.682], [9.392, 5.944, 24.689], [5.842, 0.565, 19.044], [0.653, 0.665, 19.158], [5.433, 0.687, 24.303], [4.183, 4.194, 22.721], [8.025, 5.94, 23.212], [6.019, 4.126, 19.174], [4.514, 7.761, 20.562], [4.182, 0.687, 22.716], [6.908, 4.189, 22.918], [7.029, 5.996, 19.305], [6.907, 0.688, 22.918], [3.072, 6.039, 20.914], [4.138, 5.947, 24.68], [3.841, 7.801, 16.182], [0.302, 5.822, 20.817], [5.436, 4.188, 24.306], [4.441, 0.636, 20.617], [6.906, 7.688, 22.921], [4.509, 4.2, 20.58], [1.656, 0.687, 22.914], [9.435, 0.688, 22.728], [9.394, 2.438, 24.683], [6.581, 9.438, 24.734], [1.653, 4.191, 22.909], [2.77, 9.436, 23.198], [4.139, 9.439, 24.671], [9.746, 0.679, 20.655], [1.749, 9.463, 19.466], [0.19, 0.686, 24.309], [9.434, 4.191, 22.729], [5.432, 7.688, 24.307], [3.486, 8.343, 18.93], [0.191, 4.187, 24.31], [8.369, 0.708, 19.224], [0.188, 7.685, 24.313], [10.101, 3.81, 15.921], [1.337, 5.933, 24.732], [8.316, 9.406, 21.1], [1.337, 2.44, 24.726], [0.604, 4.081, 19.015], [5.527, 2.368, 20.874], [6.981, 2.327, 19.455], [2.773, 5.938, 23.201], [8.023, 9.438, 23.21], [4.14, 2.439, 24.67], [9.657, 4.151, 20.534], [6.581, 2.438, 24.73], [1.48, 7.567, 14.88], [3.013, 2.311, 21.044], [8.025, 2.438, 23.209], [9.779, 7.622, 20.614], [2.772, 2.44, 23.196], [0.308, 2.456, 20.873], [8.264, 2.535, 21.041], [9.435, 7.685, 22.728], [8.262, 5.861, 20.965], [1.775, 5.709, 19.329], [7.154, 9.447, 19.458], [4.182, 7.687, 22.718], [3.921, 9.76, 17.407], [8.107, 4.084, 16.685], [0.723, 1.184, 14.551], [2.683, 10.239, 13.499], [6.005, 7.8, 18.981], [6.739, 4.566, 13.047], [3.116, 4.06, 19.161], [0.892, 7.626, 19.235], [8.434, 4.2, 18.794], [6.234, 8.153, 15.437], [1.334, 7.632, 16.549], [1.625, 2.214, 17.172], [10.093, 7.531, 16.874], [8.222, 7.848, 16.158], [4.989, 10.484, 15.886], [1.807, 9.333, 17.202], [3.185, 0.631, 18.958], [3.951, 3.991, 13.68], [7.135, 0.044, 14.619], [5.313, 2.524, 13.5], [5.633, 9.43, 20.92], [0.936, 2.667, 15.66], [5.124, 6.581, 16.289], [1.957, 6.101, 17.287], [7.055, 2.185, 17.308], [7.686, 0.834, 16.246]]}, "structure_after_r2SCAN": {"cell_angstrom": [10.5, 10.5, 30.0], "elements": "O O O O Si Si O Si Si Si Si O O Si O O O O Si O O O Si O O O Si Si O Si Si Si Si O O O O Si O O O Si O Si O O O O Si O O O O O O Si Si O Si O O O O O Si O O O O Si O O Hf O O O O O O O O O O O O O O Hf O Hf O Hf O O Hf O O O O O Hf Hf O Hf O O O O O Hf O Hf Hf Hf O Hf O Hf O Hf O O O O O O Hf Hf Hf O Hf O O O Hf Hf Hf O O O O Hf Hf O In In O O O O O O O O Mo O O In O O O In O O O Mo Mo O O Mo", "tags": "11100110101111110100100100100100010101110111101110000011010011101010010111211112112221122211221212112121222222211222121212121112221211212112111211111111111111111111111111", "positions_angstrom": [[1.834, 3.709, 10.768], [8.884, 8.113, 14.494], [3.03, 5.454, 12.789], [1.158, 9.436, 7.343], [10.282, 9.322, 8.149], [7.261, 5.835, 12.233], [2.076, 3.409, 14.842], [3.871, 9.848, 6.657], [1.375, 2.2, 10.927], [7.702, 5.45, 6.609], [3.448, 0.395, 9.509], [4.176, 6.682, 10.772], [1.456, 6.288, 10.836], [8.508, 7.637, 13.03], [4.938, 9.232, 13.263], [10.272, 2.271, 11.076], [6.388, 6.367, 6.41], [0.304, 10.352, 12.15], [8.786, 3.986, 9.002], [4.925, 8.612, 6.487], [10.201, 4.657, 9.446], [4.45, 1.598, 8.979], [5.206, 7.167, 7.17], [8.559, 0.483, 10.741], [5.641, 7.363, 8.735], [8.546, 9.056, 5.569], [3.578, 9.423, 12.406], [4.771, 2.083, 7.466], [7.656, 3.997, 5.874], [1.208, 4.961, 9.959], [1.164, 9.407, 5.731], [3.706, 4.853, 8.066], [9.131, 0.048, 5.972], [4.921, 4.845, 9.141], [3.899, 6.18, 7.13], [8.059, 3.258, 10.253], [9.299, 10.493, 7.602], [8.661, 2.047, 11.164], [7.366, 9.363, 17.172], [6.879, 7.272, 12.924], [9.624, 7.906, 7.689], [9.66, 9.835, 11.108], [2.72, 8.082, 12.224], [6.773, 2.976, 13.465], [3.818, 10.174, 10.947], [0.422, 7.996, 5.323], [2.003, 1.165, 9.828], [6.729, 5.86, 10.713], [5.408, 6.216, 9.87], [3.931, 3.467, 7.234], [6.352, 2.299, 7.333], [4.395, 0.877, 6.422], [0.125, 0.099, 5.266], [2.744, 9.601, 5.473], [7.305, 2.818, 14.978], [1.328, 0.57, 13.146], [9.46, 7.758, 6.053], [8.916, 8.64, 11.84], [7.792, 2.586, 6.68], [8.871, 6.288, 5.833], [4.369, 5.452, 17.732], [7.898, 2.197, 12.568], [8.876, 6.093, 12.463], [8.246, 1.367, 5.69], [5.478, 9.313, 14.787], [8.867, 2.793, 7.891], [1.97, 1.88, 12.41], [2.251, 5.004, 8.764], [7.91, 5.144, 8.214], [2.839, 6.572, 11.685], [3.472, 9.816, 8.245], [10.416, 9.385, 9.75], [1.358, 1.985, 19.313], [5.165, 5.635, 20.646], [0.901, 9.03, 24.628], [8.06, 7.327, 18.948], [-0.139, 8.987, 20.794], [9.113, 0.856, 16.191], [6.84, 5.733, 16.842], [6.144, 5.532, 24.63], [2.586, 9.072, 20.984], [4.658, 4.966, 15.059], [1.216, 7.28, 22.811], [8.959, 9.035, 24.578], [8.955, 5.539, 24.585], [5.445, 0.209, 18.97], [0.233, 0.26, 19.043], [4.996, 0.282, 24.199], [3.746, 3.789, 22.618], [7.588, 5.535, 23.108], [5.626, 3.746, 19.106], [4.072, 7.373, 20.459], [3.746, 0.282, 22.613], [6.471, 3.784, 22.815], [6.607, 5.621, 19.199], [6.47, 0.283, 22.814], [2.651, 5.647, 20.836], [3.702, 5.542, 24.576], [3.513, 7.395, 16.084], [-0.111, 5.421, 20.751], [5.0, 3.784, 24.202], [4.0, 0.234, 20.509], [6.47, 7.284, 22.817], [4.115, 3.827, 20.498], [1.219, 0.282, 22.811], [8.998, 0.284, 22.624], [8.958, 2.033, 24.579], [6.145, 9.034, 24.63], [1.216, 3.786, 22.805], [2.334, 9.031, 23.094], [3.703, 9.035, 24.568], [9.328, 0.282, 20.55], [1.295, 9.025, 19.345], [-0.247, 0.282, 24.206], [8.997, 3.786, 22.626], [4.995, 7.283, 24.203], [3.018, 7.883, 18.819], [-0.246, 3.783, 24.206], [7.972, 0.36, 19.1], [-0.249, 7.281, 24.209], [9.915, 3.588, 15.914], [0.9, 5.528, 24.629], [7.885, 9.018, 20.981], [0.9, 2.036, 24.622], [0.194, 3.677, 18.934], [5.084, 1.98, 20.782], [6.544, 1.945, 19.371], [2.336, 5.534, 23.097], [7.586, 9.034, 23.107], [3.703, 2.034, 24.567], [9.244, 3.762, 20.453], [6.144, 2.033, 24.626], [1.141, 6.96, 14.788], [2.569, 1.846, 20.94], [7.588, 2.033, 23.105], [9.34, 7.208, 20.506], [2.335, 2.035, 23.092], [-0.12, 2.05, 20.777], [7.833, 2.153, 20.94], [8.998, 7.28, 22.624], [7.841, 5.502, 20.866], [1.365, 5.301, 19.27], [6.718, 9.07, 19.356], [3.745, 7.282, 22.615], [3.39, 9.278, 17.236], [7.897, 3.853, 16.631], [0.569, 1.095, 14.481], [2.627, 10.218, 13.472], [5.578, 7.438, 18.854], [6.738, 4.549, 13.019], [2.706, 3.656, 19.12], [0.42, 7.184, 19.095], [8.057, 3.914, 18.71], [5.935, 7.85, 15.439], [0.882, 7.028, 16.443], [1.441, 1.942, 17.113], [9.665, 6.562, 16.68], [7.914, 7.51, 16.222], [4.565, 10.105, 15.855], [1.272, 8.77, 17.055], [2.76, 0.151, 18.825], [3.733, 3.781, 13.536], [6.829, -0.176, 14.741], [5.238, 2.474, 13.261], [5.194, 9.038, 20.812], [0.793, 2.535, 15.63], [4.822, 6.204, 16.275], [1.671, 5.618, 17.224], [6.734, 1.885, 17.217], [7.476, 0.487, 16.351]]}, "run_times": ["melt and quench of 2 cells with the learned potential PET-MAD, 64 runs (170 atoms): 1,964 to 9,350 s each on 4 vCPUs (AMD EPYC, Intel Xeon).", "r²SCAN relaxation, 128 runs (170 atoms): 116 to 1,309 s each on 16 vCPUs (AMD EPYC, Intel Xeon).", "HSE06 single point, 4 runs (170 atoms): 805 to 995 s each on 16 vCPUs (Intel Xeon)."]}